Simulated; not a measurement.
{"formula": "NbPt3", "space_group": "P2_1/m", "property": "relaxed structure and ground state", "method": {"name": "MS2", "program": "VASP 6.6.1", "in_general": "The crystal is relaxed with density functional theory in VASP, a plane-wave PAW code, using MS2, a meta-GGA functional, with spin. DFT starts from a learned potential's guess (PET-MAD or PET-OMat) where that lies near the starting structure, and from the starting structure too where the guess goes far. A few collinear magnetic orders are tried wherever a moment survives, and the relaxation keeps the starting symmetry unless such an order lowers it. All this is at 0 K, for perfectly ordered crystals, without zero-point energy, spin–orbit coupling, a Hubbard U or long-range dispersion forces. VASP gives the energies, forces and stresses, and our own optimiser moves the atoms and the cell, with the stress corrected for the finite cutoff. In our tests, runs on one structure settled in states up to 0.17 eV per atom apart, and volumes were up to 8% too small."}, "values": {"volume_Å3_per_atom": 15.33, "density_g_per_cm3": 18.36, "formation_energy_eV_per_atom": -0.709, "band_gap_eV": 0.0, "magnetic_order": "none"}, "structure": {"cell": {"a": 4.866, "b": 5.531, "c": 9.276, "beta": 100.72}, "sites": [["Nb", "2e", 0.1197, 0.25, 0.3773], ["Nb", "2e", 0.2876, 0.25, 0.8727], ["Pt", "2e", 0.7064, 0.25, 0.1277], ["Pt", "2e", 0.8892, 0.25, 0.624], ["Pt", "4f", 0.2075, 0.0015, 0.123], ["Pt", "4f", 0.381, 0.5011, 0.626]], "relaxed_in": "MS2", "starting_structure": "a calculated one from the Materials Project", "before_relaxation": {"space_group": "P2_1/m", "cell": {"a": 4.908, "b": 5.582, "c": 9.37, "beta": 100.65}, "sites": [["Nb", "2e", 0.1201, 0.25, 0.3779], ["Nb", "2e", 0.2867, 0.25, 0.8724], ["Pt", "2e", 0.7069, 0.25, 0.1278], ["Pt", "2e", 0.8907, 0.25, 0.6246], ["Pt", "4f", 0.2083, 0.0016, 0.1228], ["Pt", "4f", 0.3809, 0.5009, 0.6259]]}}, "notes_on_the_results": {"notes": ["Relaxed NbPt₃: space group P2_1/m, 16 atoms in the primitive cell, 15.33 Å³ per atom, 18.36 g/cm³", "Neighbours: Nb1 has 12 Pt at 2.73 to 2.83 Å [anticuboctahedron]. Nb2 has 12 Pt at 2.72 to 2.82 Å [cuboctahedron]. Pt1 has 4 Nb (3 at 2.77 and 1 at 2.82 Å) and 8 Pt (2 at 2.77, 2 at 2.78 and 4 at 2.81 Å) [cuboctahedron]. Pt2 has 4 Nb (1 at 2.72, 1 at 2.73 and 2 at 2.77 Å) and 8 Pt (2 at 2.76, 2 at 2.81 and 4 at 2.84 Å) [anticuboctahedron]. Pt3 has 8 Pt at 2.75 to 2.84 Å and 4 Nb (2 at 2.79, 1 at 2.82 and 1 at 2.83 Å) [cuboctahedron]. Pt4 has 8 Pt at 2.75 to 2.84 Å and 4 Nb (3 at 2.79 and 1 at 2.80 Å) [anticuboctahedron]. The shortest Nb–Nb distance is 3.90 Å.", "Formation energy: −0.709 eV per atom, from bcc Nb (space group Im-3m) and fcc Pt (space group Fm-3m).", "Magnetism: no moments. No lower state came from starting with parallel spins.", "Band gap (MS2): none, so it is a metal. The density of states at the Fermi level, averaged over about 0.1 eV, is 0.42 per eV per atom."]}, "run_times": {"this_calculation": ["VASP, MS2 single point (16 atoms, 24 k-points, spin-polarised, light settings): 9.2 min on 4 vCPUs (AMD EPYC).", "VASP, MS2 single point, 3 runs (16 atoms): from 6.0 min (108 k-points, light settings) to 22 min (192 k-points) on 16 vCPUs (AMD EPYC), summing to 41 min.", "The learned potential PET-OMat, finite-difference Hessian to precondition DFT's relaxation (16 atoms): 10 s on 4 vCPUs (AMD EPYC).", "VASP, MS2 relaxation (16 atoms, 90 k-points, 3 steps): 14 min on 16 vCPUs (AMD EPYC).", "VASP, MS2 single point with band energies (16 atoms, 192 k-points, bands at 168 k-points): 38 min on 16 vCPUs (Intel Xeon).", "Together these used 25 vCPU-hours."]}}